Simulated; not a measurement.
{"formula": "Ca2Rh5SiB2", "space_group": "P4/mbm", "property": "orbital make-up of the electronic states", "method": {"name": "r²SCAN, with Löwdin's projections of the states", "program": "our DFT code", "known_error": "In our tests on 61 crystals, our DFT code and VASP agreed within 0.05 eV on a centre and 1 point on a share nine times in ten, but another choice of orbitals often changes a share by 10 to 60% of itself, and typically moves a centre by 0.1 eV, or by 0.3 for an early metal's d and 0.7 for a metal's p."}, "notes": ["Our DFT code projects the states on free atoms' orbitals, made orthogonal by Löwdin's method, and our own script averages over energy, so counts and shares are approximate.", "A shell's centre is the mean energy of the middle 80% of its filled states, over all its element's atoms, and its marks are the means around their 10% and 90% points. Its count includes its share of the bonds, so a formally empty shell has one too.", "Energies are from the Fermi level, and states are counted down to −12 eV, or −17 for Si 3p and B 2p. A shell may have gaps between its marks, so its centre is a mean and needn't be a level. Weight in a distant band can pull a mark far out, and the centre too.", "Densities of states are of both spins, and are converged to about 5%, except beside narrow peaks and in dips. Those at the Fermi level are averaged over about 0.1 eV, so beside a steep edge they take in its tail.", "The rest of the states lies in shells that aren't named, such as most elements' outer s, or in no orbital, as between the atoms. Most metals' empty p shells aren't projected on, so their neighbours' counts and shares take in part of that weight.", "The empty d shell of Ca is projected on for the shares, and not for the counts.", "The d shell of Ca is wide enough to take in part of the neighbours' states, so its weight at the Fermi level can be too high."], "structure": {"cell": {"a": 9.541, "c": 2.951}, "sites": [["Ca", "4g", 0.1764, 0.6764, 0], ["Rh", "2c", 0, 0.5, 0.5], ["Rh", "8j", 0.0677, 0.2133, 0.5], ["Si", "2a", 0, 0, 0], ["B", "4g", 0.3766, 0.8766, 0]], "relaxed_in": "r²SCAN", "starting_structure": "a calculated one from the Alexandria database"}, "values": {"filled_shells": {"Rh 4d": {"electrons_per_atom": 8.4, "centre_eV": -2.97, "lower_mark_eV": -5.4, "upper_mark_eV": -1.3}, "Si 3p": {"electrons_per_atom": 2.9, "centre_eV": -4.05, "lower_mark_eV": -6.7, "upper_mark_eV": -1.2}, "B 2p": {"electrons_per_atom": 2.5, "centre_eV": -4.23, "lower_mark_eV": -6.1, "upper_mark_eV": -1.3}}, "states_at_the_fermi_level_per_eV_per_atom": 0.22, "mean_states_per_eV_per_atom_in_ranges_from_the_fermi_level": {"−1.5 to 0 eV": 0.48, "−0.3 to 0 eV": 0.23, "0 to 0.3 eV": 0.23, "0 to 1.5 eV": 0.32}, "shares_at_the_fermi_level_percent": {"Rh 4d": 65, "B 2p": 9, "Ca 3d": 8, "Si 3p": 7, "the rest": 11}, "states_at_the_fermi_level_per_eV_per_atom_of_its_element": {"Ca 3d": 0.088, "Rh 4d": 0.29, "Si 3p": 0.15, "B 2p": 0.1}}, "ground_state": {"method": "r²SCAN", "program": "our DFT code", "energy_above_hull_meV_per_atom": 50, "magnetic_order": "none"}, "notes_on_the_results": {"notes": ["Within 1.5 eV of the Fermi level the density of states, per eV and atom and averaged over about 0.1 eV, is highest (1.25) at the lower end of that range. Within 1.5 eV of the Fermi level it is lowest (0.22) at the Fermi level."]}, "run_times": {"this_property": ["Our DFT code, r²SCAN single point with density of states, 2 runs (20 atoms, 192 k-points, 1,078-point k-mesh for the density of states): 45 to 52 s each on 16 vCPUs (Intel Xeon).", "Of these, the runs added for the analysis of the shells (methods run: r²SCAN) used 14 vCPU-minutes.", "Of these, the runs added for the analysis of the Fermi level (methods run: r²SCAN) used 12 vCPU-minutes.", "A calculation may also rest on runs that weren't added for it."]}}